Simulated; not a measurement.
{"formula": "La4Rh3Ga16", "space_group": "P4/mmm", "property": "plasma frequency and Fermi velocity", "method": {"name": "r²SCAN", "program": "The DFT code and BoltzTraP2 26.3.1", "known_error": "In our tests on 28 metals, its plasma frequencies missed the measured ones by 13% in the median and were mostly too high, most of all in the magnets Fe and FeSn, at 1.7 and 2.6 times the measured."}, "notes": ["BoltzTraP2 interpolated the bands from 792 irreducible k-points. The sums over the Fermi surface are at 300 K, without spin–orbit coupling. The plasma frequency is Drude's, unscreened. All electrons are taken to have one mean free path λ, which isn't calculated. Correlations that make electrons heavier are left out."], "values": {"plasma_frequency_eV": 2.71, "rms_fermi_velocity_1e5_m_per_s": 5.72, "resistivity_times_mean_free_path_1e-16_ohm_m2": 40.1, "lowest_plasma_frequency_eV": 1.86, "highest_plasma_frequency_eV": 3.04, "resistivity_times_mean_free_path_along_best_axis_1e-16_ohm_m2": 32.4, "resistivity_times_mean_free_path_along_worst_axis_1e-16_ohm_m2": 76.3}, "structure": {"cell": {"a": 6.249, "c": 11.481}, "sites": [["La", "4i", 0, 0.5, 0.1958], ["Rh", "1a", 0, 0, 0], ["Rh", "2e", 0, 0.5, 0.5], ["Ga", "2g", 0, 0, 0.2258], ["Ga", "2h", 0.5, 0.5, 0.1887], ["Ga", "4j", 0.2884, 0.2884, 0], ["Ga", "8r", 0.2458, 0.2458, 0.3862]], "relaxed_in": "r²SCAN", "starting_structure": "a calculated one from the Alexandria database"}, "ground_state": {"method": "r²SCAN", "program": "dft", "energy_above_hull_meV_per_atom": 30, "magnetic_order": "none"}, "notes_on_the_results": {"notes": ["The plasma frequency is 3.04 eV in the ab plane and 1.86 along c, with a root mean square of 2.71. On their own k-mesh, these sums have 0.17 states per eV and atom at the Fermi level.", "The resistivity times λ is 32.4 × 10⁻¹⁶ Ω m² in the ab plane and 76.3 along c, with a harmonic mean of 40.1."]}, "run_times": {"this_property": ["r²SCAN single point with band energies, 9 runs (23 atoms, 100 k-points): from 14 s (bands at 60 k-points) to 2.3 min (bands at 792 k-points) on 16 vCPUs, summing to 12 min.", "BoltzTraP2, band interpolation and Boltzmann transport, 5 runs (23 atoms, 8 bands): from 2 s (30 irreducible k-points) to 8 s (792 irreducible k-points) on 4 vCPUs (AMD EPYC), summing to 21 s.", "Together these used 3.2 vCPU-hours."]}}